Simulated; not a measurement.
{"formula": "SrNi2P2", "space_group": "I4/mmm", "property": "electric field gradients and quadrupole couplings", "method": {"name": "r²SCAN", "program": "our DFT code", "known_error": "In our tests on 74 crystals, 83 quadrupole couplings of various elements lay typically 10% from the measured ones, and within 25% four times in five, though small ones can be far off."}, "notes": ["The gradients are for atoms at rest. Vzz is the tensor's principal value of largest size. A coupling is the size of eQVzz/h, for the isotope's tabulated quadrupole moment Q (Stone, IAEA, INDC(NDS)-0833, 2021).", "The gradient at Ni is less sure than the known error says. In our repeats of gradients over 0.3 × 10²¹ V/m² that passed our other checks, our DFT code's and VASP's sizes differed by over a quarter at 17 of 48 sites of Ni and 12 of 44 of Ir, against 4% of all others."], "caution": "Some of these results are doubtful; see the notes after them.", "structure": {"cell": {"a": 3.887, "c": 11.105}, "sites": [["Sr", "2a", 0, 0, 0], ["Ni", "4d", 0, 0.5, 0.25], ["P", "4e", 0, 0, 0.3485]], "relaxed_in": "r²SCAN", "starting_structure": "a calculated one from the Materials Project"}, "values": {"sites": {"Sr": {"Vzz_1e21_V_per_m2": -1.12, "asymmetry": 0.0, "isotope": "87Sr", "quadrupole_coupling_size_MHz": 8.22, "highest_NQR_line_MHz": 1.37}, "Ni": {"Vzz_1e21_V_per_m2": 1.46, "asymmetry": 0.0, "Vzz_axis": "along c", "isotope": "61Ni", "quadrupole_coupling_size_MHz": 5.74, "highest_NQR_line_MHz": 2.87}, "P": {"Vzz_1e21_V_per_m2": 1.81, "asymmetry": 0.0}}}, "ground_state": {"method": "r²SCAN", "program": "our DFT code", "energy_above_hull_meV_per_atom": 0, "magnetic_order": "none"}, "notes_on_the_results": {"notes": ["By Löwdin's projections, Ni's d orbitals hold 8.85 electrons, and dxy + dx²−y² − (dxz + dyz)/2 − dz² is −0.05, with z along the axis of Vzz. These counts move charge from anions to cations, so they compare only between sites with like neighbours, and to about 0.03 electron. A positive imbalance makes Vzz more positive, but uneven p orbitals, which aren't counted, often outweigh it.", "At Sr and P, a coarser mesh of k-points may change the gradient by up to a quarter, or by 0.04 × 10²¹ V/m² where it is small.", "The remaining notes are on the crystal's structure and ground state.", "The crystal's relaxation began in space group Immm with 15 atoms in the primitive cell, and ended within 0.03 Å of the higher symmetry of space group I4/mmm."]}, "run_times": {"this_property": ["Our DFT code, r²SCAN single point with electric field gradients, 2 runs (5 atoms): 12 s (2,048 k-points) and 21 s (4,500 k-points) on 4 vCPUs (AMD EPYC).", "Our DFT code, r²SCAN single point (5 atoms, 972 k-points): 10 s on 4 vCPUs (AMD EPYC).", "Together these used 2.9 vCPU-minutes."]}}